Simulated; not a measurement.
{"material": "amorphous SiO₂/largely crystalline HfO₂ with an oxide layer of 50% Lu and 50% Nb", "family": "dipole layers between amorphous silica and largely crystalline hafnia", "design": {"dopant": "Nb", "codopant": "Lu", "share": 50}, "added_cations_1e14_per_cm2": {"Lu": 3.63, "Nb": 3.63}, "method": "Learned potentials made this structure. NEP89 quenched the two films, and PET-MAD relaxed them, and then, with every mass set to 25 u, melted the middle of the stack at 5000 K, held it at 3200 K for 4.5 ps, cooled it to 1400 K in 9 ps and then to 100 K, and relaxed it. r²SCAN at 500 eV (PAW, Γ point, dipole correction) then relaxed it for up to 12 steps, towards 0.12 eV/Å. Atoms tagged 0 stayed where the potentials put them, and those tagged 2 moved as one body. The undoped stacks' and crystalline oxides' values were calculated beforehand in the DFT code, with the same PAW files. A threshold shift is the vacuum step of a blank, which is the same stack with a layer of HfO₂, less this stack's.", "check_against_measurements": "This method missed its check: for six elements, differences between mean shifts were 0.32 V off, where 0.25 was allowed and predicting no change gives 0.44. That supports a large change's direction, and not its size. The other quantities are unchecked. No measured shift was compared for Lu. No measured shift was compared for Nb.", "limits": "There is no silicon channel, gate metal or fixed charge, and the layer was put at the interface by hand. The potentials have no explicit long-range electrostatics. PET-MAD's energies favour large dipoles more than r²SCAN's do, so it probably exaggerates differences between layers. The slab's free faces can set its gap. The melt's height is fixed by an assumed volume for each oxide, which the added thickness mostly repeats.", "note": "This is one small glass. Its step scatters from glass to glass by 0.6 to 1.2 V, depending on the layer, so only the mean of many is a prediction. A state's shares are as the DFT code divides it among the atoms, and another division would give other shares.", "zero_of_the_shifts": "The blank only adds HfO₂ to HfO₂, which should shift nothing, yet its vacuum step lies 0.26 ± 0.05 V from that of the stack with no layer, for an unknown cause. So the zero of these shifts is unsure by about that much, and those from the blank were mostly more negative than the measured ones.", "threshold_shift_of_all_cells_V": {"mean": 0.104, "standard_error": 0.074, "cells": 128, "mean_from_the_stack_with_no_layer": 0.369}, "r2SCAN": {"vacuum_step_hafnia_less_silica_eV": 0.406, "slab_gap_eV": 2.744, "highest_filled_state_shares": {"O": 0.94, "Si": 0.0, "Hf": 0.05, "Nb": 0.0, "Lu": 0.0}, "lowest_empty_state_shares": {"O": 0.31, "Si": 0.0, "Hf": 0.03, "Nb": 0.64, "Lu": 0.01}, "threshold_shift_V": -2.247, "largest_force_left_eV_per_angstrom": 0.081, "dopants": {"Lu": {"effective_coordination_number": 4.8, "oxygen_bond_angstrom": 2.191, "share_of_its_oxygens_on_Si": 0.06, "share_of_its_oxygens_on_Hf": 0.83}, "Nb": {"effective_coordination_number": 4.7, "oxygen_bond_angstrom": 1.928, "share_of_its_oxygens_on_Si": 0.05, "share_of_its_oxygens_on_Hf": 0.75}}, "Si_O_Si_bridges": 47, "oxygens_on_one_Si": 2, "O_O_bonds": 0}, "structure_from_the_learned_potentials": {"cell_angstrom": [10.5, 10.5, 30.0], "elements": "O Si O Si O O Si Si O Si O Si O O O O Si O O O O Si Si O O O Si O O O O O Si O O O O Si O O O O Si O O Si Si Si O O O Si O O Si O O O O O O Si Si O O O O O Si Si Si Si O Hf O O Hf O O O Hf Hf O O O Hf O Hf O Hf O O Hf O O O O Hf O O O O O Hf Hf O O Hf Hf O O Hf Hf O Hf O O Hf O O O O O O O O Hf O Hf O Hf O O O O O O Hf O O O Hf Hf Hf O O O O O O Nb O Nb O Lu Nb O Lu O Nb O O O O Lu O O Lu", "tags": "001110000111110001010111100110010101011101101011111100110110000000000011112222222112121111212222121111112121222222222121111222211122121211112111111111111111111111111111", "positions_angstrom": [[10.264, 2.8, 5.633], [2.263, 7.018, 7.177], [9.593, 5.824, 18.982], [7.416, 0.52, 12.241], [4.204, 7.307, 10.884], [3.798, 2.827, 8.422], [10.419, 5.594, 7.672], [8.931, 3.667, 6.141], [3.517, 6.931, 6.174], [4.928, 7.047, 12.321], [5.327, 1.808, 10.176], [3.899, 2.564, 10.02], [7.826, 4.425, 11.851], [4.877, 9.798, 10.825], [2.628, 7.058, 8.757], [5.298, 7.05, 7.998], [6.586, 6.3, 8.59], [8.486, 10.007, 12.877], [7.691, 7.498, 8.655], [8.776, 6.612, 10.827], [1.378, 5.684, 6.994], [0.89, 3.207, 13.426], [4.678, 9.902, 12.426], [9.078, 2.634, 10.165], [0.766, 0.109, 11.272], [4.754, 1.205, 6.48], [3.985, 2.627, 6.818], [7.287, 0.218, 10.65], [2.115, 4.294, 13.252], [5.816, 10.239, 8.451], [1.142, 0.468, 6.263], [4.358, 4.785, 20.92], [9.658, 3.0, 8.703], [3.199, 10.486, 12.637], [2.437, 2.69, 6.269], [4.147, 5.75, 12.905], [10.167, 6.987, 8.449], [7.421, 5.861, 11.297], [3.821, 3.822, 11.06], [5.264, 0.799, 16.554], [7.506, 3.908, 5.355], [1.69, 8.346, 10.739], [5.83, 0.276, 9.955], [3.308, 9.922, 7.573], [10.185, 3.526, 12.41], [5.055, 7.336, 6.41], [0.656, 9.451, 10.15], [9.068, 7.525, 9.513], [6.428, 5.633, 10.037], [8.0, 1.992, 12.491], [9.625, 8.926, 10.068], [3.06, 4.871, 12.055], [1.452, 8.335, 6.669], [1.031, 9.946, 8.669], [2.676, 7.141, 10.342], [2.718, 1.586, 10.542], [5.306, 8.948, 6.187], [2.144, 5.798, 11.091], [6.525, 6.755, 12.314], [5.923, 6.235, 5.545], [10.247, 4.506, 8.855], [1.723, 9.815, 7.248], [6.281, 4.722, 6.116], [6.855, 5.044, 7.606], [4.933, 3.802, 6.188], [8.547, 2.899, 7.524], [9.44, 5.187, 6.451], [0.447, 2.175, 8.118], [0.943, 2.064, 6.548], [4.836, 10.209, 7.145], [2.077, 0.862, 11.847], [8.793, 3.147, 11.691], [4.063, 7.458, 20.253], [10.326, 1.942, 16.569], [0.622, 6.411, 24.582], [0.617, 8.853, 24.643], [9.372, 2.465, 24.22], [2.368, 6.46, 22.623], [4.117, 6.41, 24.58], [2.369, 1.213, 22.639], [2.368, 7.706, 24.212], [3.735, 7.176, 17.954], [10.438, 5.946, 16.078], [9.368, 9.185, 22.83], [0.496, 3.823, 17.618], [5.871, 2.465, 24.221], [4.046, 1.787, 18.928], [9.161, 0.938, 20.314], [10.329, 8.898, 17.192], [0.53, 3.994, 19.644], [5.865, 6.464, 22.622], [6.831, 8.946, 17.939], [0.621, 5.048, 23.105], [2.369, 3.931, 22.823], [7.62, 8.853, 24.645], [0.619, 3.61, 24.639], [7.556, 0.088, 21.094], [9.369, 7.709, 24.213], [9.563, 2.849, 20.154], [4.173, 10.392, 20.969], [7.659, 5.474, 20.955], [1.951, 7.863, 18.687], [10.123, 0.8, 18.296], [8.956, 7.078, 20.585], [4.119, 10.3, 23.121], [0.655, 0.192, 20.805], [9.372, 6.461, 22.626], [6.829, 2.097, 17.072], [7.62, 10.301, 23.123], [5.87, 3.936, 22.826], [7.62, 1.168, 24.598], [2.37, 2.463, 24.221], [0.619, 10.3, 23.122], [9.373, 3.931, 22.821], [7.622, 5.047, 23.102], [0.622, 1.166, 24.598], [4.117, 8.851, 24.641], [0.622, 9.293, 19.108], [4.12, 1.165, 24.596], [2.234, 0.014, 18.72], [2.454, 5.378, 19.007], [7.47, 0.928, 18.694], [0.501, 3.292, 14.978], [5.87, 9.189, 22.833], [7.623, 3.61, 24.636], [5.87, 1.217, 22.639], [5.868, 7.707, 24.212], [7.068, 7.886, 20.418], [2.135, 6.768, 20.515], [2.538, 6.702, 16.335], [4.119, 5.047, 23.104], [2.368, 9.186, 22.83], [9.116, 9.199, 19.504], [9.37, 1.212, 22.64], [2.072, 1.829, 16.7], [7.617, 6.413, 24.576], [2.196, 2.991, 20.067], [2.675, 1.038, 20.418], [7.548, 5.82, 16.892], [4.357, 9.066, 17.887], [4.118, 3.608, 24.637], [8.513, 9.859, 17.58], [5.803, 6.295, 20.544], [3.99, 3.864, 19.115], [6.25, 3.615, 15.681], [3.838, 4.322, 17.013], [8.698, 3.311, 16.935], [10.464, 8.363, 14.211], [2.872, 9.792, 15.913], [5.946, 0.293, 12.97], [9.244, 5.168, 17.209], [0.434, 7.884, 20.669], [3.35, 0.576, 17.176], [1.548, 1.817, 13.006], [6.024, 9.78, 19.847], [9.32, 9.71, 14.541], [5.21, 5.835, 18.632], [1.32, 8.296, 15.85], [5.148, 6.838, 16.266], [5.726, 5.001, 16.761], [4.768, 8.442, 13.18], [7.929, 9.004, 15.61], [0.091, 0.438, 15.154], [8.381, 0.962, 16.195], [1.867, 4.702, 16.205], [6.013, 3.575, 18.239], [0.692, 5.332, 21.061], [5.717, 8.934, 16.193]]}, "structure_after_r2SCAN": {"cell_angstrom": [10.5, 10.5, 30.0], "elements": "O Si O Si O O Si Si O Si O Si O O O O Si O O O O Si Si O O O Si O O O O O Si O O O O Si O O O O Si O O Si Si Si O O O Si O O Si O O O O O O Si Si O O O O O Si Si Si Si O Hf O O Hf O O O Hf Hf O O O Hf O Hf O Hf O O Hf O O O O Hf O O O O O Hf Hf O O Hf Hf O O Hf Hf O Hf O O Hf O O O O O O O O Hf O Hf O Hf O O O O O O Hf O O O Hf Hf Hf O O O O O O Nb O Nb O Lu Nb O Lu O Nb O O O O Lu O O Lu", "tags": "001110000111110001010111100110010101011101101011111100110110000000000011112222222112121111212222121111112121222222222121111222211122121211112111111111111111111111111111", "positions_angstrom": [[10.264, 2.8, 5.633], [2.263, 7.018, 7.177], [9.693, 5.275, 18.824], [7.453, 0.398, 12.237], [4.219, 7.274, 10.87], [3.798, 2.827, 8.422], [10.419, 5.594, 7.672], [8.931, 3.667, 6.141], [3.517, 6.931, 6.174], [4.95, 6.963, 12.295], [5.379, 1.795, 10.16], [3.917, 2.486, 10.007], [7.83, 4.333, 11.828], [4.9, 9.75, 10.812], [2.628, 7.058, 8.757], [5.298, 7.05, 7.998], [6.586, 6.3, 8.59], [8.464, 9.816, 12.834], [7.691, 7.498, 8.655], [8.78, 6.545, 10.801], [1.378, 5.684, 6.994], [0.936, 3.118, 13.393], [4.709, 9.822, 12.421], [9.094, 2.598, 10.156], [0.781, 0.079, 11.268], [4.754, 1.205, 6.48], [3.985, 2.627, 6.818], [7.313, 0.146, 10.634], [2.055, 4.318, 13.244], [5.816, 10.239, 8.451], [1.142, 0.468, 6.263], [4.45, 4.25, 20.716], [9.658, 3.0, 8.703], [3.214, 10.364, 12.624], [2.437, 2.69, 6.269], [4.161, 5.666, 12.85], [10.167, 6.987, 8.449], [7.439, 5.775, 11.285], [3.738, 3.71, 11.065], [5.378, 0.225, 16.331], [7.506, 3.908, 5.355], [1.697, 8.318, 10.731], [5.852, 0.249, 9.965], [3.308, 9.922, 7.573], [10.178, 3.429, 12.438], [5.055, 7.336, 6.41], [0.661, 9.425, 10.149], [9.066, 7.504, 9.522], [6.433, 5.601, 10.021], [8.042, 1.87, 12.484], [9.633, 8.896, 10.078], [3.028, 4.81, 12.042], [1.452, 8.335, 6.669], [1.031, 9.946, 8.669], [2.685, 7.114, 10.343], [2.821, 1.377, 10.433], [5.306, 8.948, 6.187], [2.155, 5.76, 11.056], [6.542, 6.657, 12.308], [5.923, 6.235, 5.545], [10.247, 4.506, 8.855], [1.723, 9.815, 7.248], [6.281, 4.722, 6.116], [6.855, 5.044, 7.606], [4.933, 3.802, 6.188], [8.547, 2.899, 7.524], [9.44, 5.187, 6.451], [0.447, 2.175, 8.118], [0.943, 2.064, 6.548], [4.836, 10.209, 7.145], [2.151, 0.768, 11.785], [8.803, 3.052, 11.704], [4.185, 6.897, 20.002], [10.482, 1.406, 16.436], [0.739, 5.866, 24.389], [0.734, 8.308, 24.45], [9.489, 1.92, 24.027], [2.485, 5.915, 22.43], [4.235, 5.865, 24.387], [2.486, 0.668, 22.446], [2.485, 7.161, 24.019], [3.901, 6.664, 17.774], [10.615, 5.527, 16.032], [9.485, 8.64, 22.637], [0.554, 3.271, 17.51], [5.988, 1.92, 24.028], [4.185, 1.202, 18.759], [9.299, 0.385, 20.152], [10.452, 8.452, 16.976], [0.65, 3.39, 19.513], [5.983, 5.919, 22.429], [6.927, 8.333, 17.791], [0.738, 4.503, 22.912], [2.486, 3.386, 22.63], [7.737, 8.308, 24.452], [0.736, 3.065, 24.446], [7.693, -0.477, 20.896], [9.486, 7.164, 24.02], [9.663, 2.294, 20.014], [4.28, 9.822, 20.788], [7.781, 4.928, 20.753], [2.058, 7.275, 18.457], [10.231, 0.248, 18.152], [9.082, 6.56, 20.417], [4.236, 9.754, 22.928], [0.772, -0.38, 20.622], [9.489, 5.916, 22.433], [6.968, 1.545, 16.874], [7.737, 9.756, 22.93], [5.988, 3.39, 22.633], [7.738, 0.623, 24.405], [2.487, 1.918, 24.028], [0.736, 9.755, 22.929], [9.49, 3.386, 22.628], [7.74, 4.502, 22.909], [0.74, 0.621, 24.405], [4.234, 8.306, 24.448], [0.755, 8.729, 18.919], [4.238, 0.62, 24.404], [2.357, -0.558, 18.55], [2.574, 4.778, 18.72], [7.576, 0.344, 18.48], [0.63, 2.97, 14.943], [5.987, 8.644, 22.64], [7.74, 3.065, 24.443], [5.987, 0.672, 22.446], [5.986, 7.162, 24.019], [7.172, 7.342, 20.273], [2.265, 6.179, 20.295], [2.772, 6.162, 16.126], [4.236, 4.502, 22.911], [2.485, 8.641, 22.637], [9.244, 8.569, 19.315], [9.487, 0.667, 22.447], [2.177, 1.296, 16.588], [7.734, 5.868, 24.383], [2.329, 2.422, 19.891], [2.797, 0.472, 20.233], [7.703, 5.216, 16.75], [4.457, 8.559, 17.65], [4.236, 3.063, 24.444], [8.597, 9.273, 17.438], [5.947, 5.734, 20.354], [4.142, 3.276, 18.928], [6.403, 3.06, 15.48], [4.027, 3.709, 16.819], [8.816, 2.729, 16.745], [10.516, 8.044, 14.04], [2.811, 9.229, 15.775], [5.969, 0.221, 12.944], [9.4, 4.608, 17.072], [0.594, 7.32, 20.484], [3.45, -0.023, 16.973], [1.751, 1.88, 12.822], [6.138, 9.236, 19.693], [9.398, 9.412, 14.434], [5.358, 5.257, 18.43], [1.316, 7.583, 15.678], [5.34, 6.278, 16.075], [5.869, 4.443, 16.568], [4.823, 8.352, 13.166], [8.021, 8.504, 15.444], [0.218, 0.188, 14.808], [8.567, 0.348, 15.996], [2.046, 4.199, 16.247], [6.162, 2.971, 18.052], [0.834, 4.774, 20.865], [5.89, 8.395, 15.992]]}, "run_times": ["melt and quench of 2 cells with the learned potential PET-MAD, 64 runs (168 atoms): 2,389 to 7,216 s each on 4 vCPUs (AMD EPYC, Intel Xeon).", "r²SCAN relaxation, 128 runs (168 atoms): 129 to 948 s each on 16 vCPUs (AMD EPYC, Intel Xeon).", "HSE06 single point, 4 runs (168 atoms): 418 to 875 s each on 16 vCPUs (AMD EPYC, Intel Xeon)."]}